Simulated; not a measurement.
{"formula": "CaPtSi", "space_group": "P2_13", "property": "Seebeck coefficient against doping and temperature", "of": {"carriers": "holes"}, "method": {"name": "Boltzmann equation at a constant relaxation time, on r²SCAN's bands with spin–orbit coupling", "program": "The DFT code and BoltzTraP2 26.3.1", "known_error": "In our tests on six undoped semimetals at 300 K, it had the wrong sign in four, and missed the measured coefficients by 9 to 177 μV/K. In later tests with the DFT code on ScAs and WSi₂, whose bands overlap by over 1 eV, it had the right signs, and missed their small coefficients by up to 7 μV/K. Our only test on a doped crystal whose bands overlap by over 0.1 eV in r²SCAN was Cu₃SbSe₄, which is really a semiconductor, and there it missed measured coefficients by up to 340 μV/K."}, "notes": ["Each mass is that of one parabolic band with as many holes and the same conductivity or Seebeck coefficient. Those are of the holes alone, and count the undoped crystal's own among them.", "While one sign of carrier conducts, the coefficient depends on how the relaxation time changes with energy, and not on its length. The second set of values has scattering in proportion to the density of states, which in doped crystals missed measurements by more, nearly always falling short, and sometimes had the wrong sign. Among undoped semimetals it had the measured sign in CoSi, NbP, NbAs, TaAs and ScAs, but on r²SCAN's bands not in Fe₂VAl.", "Doping only moves the Fermi level in the static crystal's bands, which is crude at 10²¹ per cm³. Phonon drag and polarons are left out, and whether the crystal can be so doped or so heated isn't calculated."], "caution": "Some of these results are doubtful; see the notes after them.", "structure": {"cell": {"a": 6.345}, "sites": [["Ca", "4a", 0.124, 0.124, 0.124], ["Pt", "4a", 0.8295, 0.8295, 0.8295], ["Si", "4a", 0.4172, 0.4172, 0.4172]], "relaxed_in": "r²SCAN", "starting_structure": "a calculated one from the Materials Project"}, "values": {"net_doping_per_cm3": [1e+18, 1e+19, 1e+20, 1e+21], "seebeck_coefficient_microvolt_per_K": {"300 K": [8, 8, 8, 8], "600 K": [16, 16, 16, 16], "900 K": [23, 23, 23, 23]}, "seebeck_coefficient_with_scattering_by_density_of_states_microvolt_per_K": {"300 K": [5, 5, 4, 1], "600 K": [10, 10, 9, 3], "900 K": [16, 16, 15, 5]}, "conductivity_over_relaxation_time_1e18_per_ohm_m_s": {"300 K": [150, 150, 150, 170], "600 K": [150, 150, 160, 170], "900 K": [150, 150, 160, 170]}, "undoped_seebeck_coefficient_microvolt_per_K": {"300 K": 8, "600 K": 16, "900 K": 23}, "undoped_seebeck_coefficient_with_scattering_by_density_of_states_microvolt_per_K": {"300 K": 5, "600 K": 10, "900 K": 16}, "undoped_conductivity_over_relaxation_time_1e18_per_ohm_m_s": {"300 K": 150, "600 K": 150, "900 K": 150}, "undoped_carriers_of_each_sign_per_cm3": {"300 K": 1.3e+21, "600 K": 1.4e+21, "900 K": 1.4e+21}, "fermi_level_below_the_valence_band_top_eV": {"300 K": [0.85, 0.86, 0.87, 0.97], "600 K": [0.85, 0.85, 0.87, 0.97], "900 K": [0.85, 0.85, 0.86, 0.96]}, "conductivity_mass_in_electron_masses": {"300 K": [0.39, 0.39, 0.39, 0.43], "600 K": [0.4, 0.4, 0.4, 0.44], "900 K": [0.41, 0.41, 0.41, 0.45]}, "seebeck_mass_in_electron_masses": {"300 K": [0.75, 0.75, 0.76, 0.84], "600 K": [0.76, 0.76, 0.77, 0.84], "900 K": [0.78, 0.78, 0.79, 0.85]}, "highest_power_factor_over_relaxation_time_1e10_W_per_m_K2_s": {"300 K": 1.1, "600 K": 4.3, "900 K": 9.5}, "doping_at_that_power_factor_per_cm3": {"300 K": 1e+21, "600 K": 1e+21, "900 K": 1e+21}, "seebeck_coefficient_at_that_power_factor_microvolt_per_K": {"300 K": 8, "600 K": 16, "900 K": 23}, "overlap_of_these_bands_eV": 1.4}, "ground_state": {"method": "r²SCAN", "program": "dft", "energy_above_hull_meV_per_atom": 0, "magnetic_order": "none"}, "notes_on_the_results": {"notes": ["The undoped crystal's own electrons and holes change the coefficient by 10 μV/K or more up to 10²¹ per cm³ at 300 K, up to 10²¹ at 600 K and up to 10²¹ at 900 K, and the second set's often at heavier doping and lower temperature too. Those values hang on the overlap, and on giving electrons and holes the same relaxation time. HSE06 gives these bands no gap.", "The bands have an overlap of 1.40 eV, against an overlap of 1.19 eV without spin–orbit coupling. A narrow gap or an overlap can change much with the method, and these results with it.", "Within 0.3 eV of their top, the valence bands have maxima at R (one valley). Valleys with a barrier of under 15 meV between them count as one.", "BoltzTraP2 interpolated the bands from 624 k-points that symmetry leaves distinct, and misses further points in and around the overlap by about 4 meV.", "If the real crystal has a gap, even HSE06 may leave it too narrow or closed, since the structure was relaxed without one, which can move the bonds that set it.", "The undoped values hang on the overlap, and the coefficient above all on the assumption that electrons and holes have the same relaxation time.", "The highest power factor is sought among the dopings of 10¹⁷ to 10²¹ per cm³ that give the coefficient the carriers' own sign, and leave the Fermi level within 0.5 eV of the overlap. At 300, 600 and 900 K it is still rising at one of those limits. At 300, 600 and 900 K its coefficient is under 100 μV/K in size, so the carriers' own conduction of heat would leave a poor thermoelectric.", "The remaining notes are on the crystal's structure and ground state.", "Only estimates put some other structures of this formula higher, so one may still be lower. They rest partly on a stored DFT result in the DFT code's r²SCAN+rVV10, shifted by a fit to the scale of the DFT code's r²SCAN, and partly on a structure that a learned potential relaxed, and DFT didn't."]}, "run_times": {"this_property": ["r²SCAN+SOC single point with band energies, 4 runs (12 atoms, 250 k-points): from 25 s (bands at 22 k-points) to 2.9 min (bands at 252 k-points) on 16 vCPUs (AMD EPYC), summing to 7.1 min.", "BoltzTraP2, band interpolation and Boltzmann transport (12 atoms, 26 bands, 624 irreducible k-points): 20 s on 4 vCPUs (Intel Xeon).", "BoltzTraP2, band interpolation and search for valleys (12 atoms, 26 bands, 624 irreducible k-points): 11 s on 4 vCPUs (Intel Xeon).", "Together these used 1.9 vCPU-hours."]}}